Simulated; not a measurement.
{"formula": "K2CuGa3Se6", "space_group": "C2/c", "property": "relaxed structure and ground state", "method": {"name": "MS2", "program": "VASP 6.6.1", "in_general": "The crystal is relaxed with density functional theory in VASP, a plane-wave PAW code, using MS2, a meta-GGA functional, with spin. DFT starts from a learned potential's guess (PET-MAD or PET-OMat) where that lies near the starting structure, and from the starting structure too where the guess goes far. A few collinear magnetic orders are tried wherever a moment survives, and the relaxation keeps the starting symmetry unless such an order lowers it. All this is at 0 K, for perfectly ordered crystals, without zero-point energy, spin–orbit coupling, a Hubbard U or long-range dispersion forces. VASP gives the energies, forces and stresses, and our own optimiser moves the atoms and the cell, with the stress corrected for the finite cutoff. In our tests, runs on one structure settled in states up to 0.17 eV per atom apart, and volumes were up to 8% too small."}, "values": {"volume_Å3_per_atom": 26.3, "density_g_per_cm3": 4.34, "formation_energy_eV_per_atom": -0.828, "band_gap_eV": 1.52, "least_direct_gap_eV": 1.52, "magnetic_order": "none"}, "structure": {"cell": {"a": 11.049, "b": 11.075, "c": 20.828, "beta": 97.79}, "sites": [["K", "8f", 0.0861, 0.1924, 0.0809], ["K", "8f", 0.1724, 0.4315, 0.4188], ["Cu", "8f", 0.2505, 0.3122, 0.2503], ["Ga", "4e", 0, 0.0565, 0.25], ["Ga", "4e", 0, 0.5675, 0.25], ["Ga", "8f", 0.0337, 0.189, 0.8805], ["Ga", "8f", 0.2172, 0.4387, 0.6207], ["Se", "8f", 0.0876, 0.301, 0.5506], ["Se", "8f", 0.1011, 0.4329, 0.1825], ["Se", "8f", 0.1132, 0.0587, 0.6805], ["Se", "8f", 0.1358, 0.1906, 0.3177], ["Se", "8f", 0.1496, 0.318, 0.8191], ["Se", "8f", 0.1899, 0.0764, 0.9496]], "relaxed_in": "MS2", "starting_structure": "a measured one from the Crystallography Open Database", "before_relaxation": {"space_group": "C2/c", "cell": {"a": 11.031, "b": 11.05, "c": 20.808, "beta": 97.71}, "sites": [["K", "8f", 0.0847, 0.1906, 0.0797], ["K", "8f", 0.1667, 0.4371, 0.4196], ["Cu", "8f", 0.2499, 0.3129, 0.2504], ["Ga", "4e", 0, 0.0569, 0.25], ["Ga", "4e", 0, 0.5678, 0.25], ["Ga", "8f", 0.0323, 0.1871, 0.8809], ["Ga", "8f", 0.2174, 0.4381, 0.6202], ["Se", "8f", 0.0854, 0.302, 0.5499], ["Se", "8f", 0.101, 0.4343, 0.1808], ["Se", "8f", 0.1129, 0.0582, 0.6795], ["Se", "8f", 0.1355, 0.1903, 0.3184], ["Se", "8f", 0.1479, 0.3168, 0.8204], ["Se", "8f", 0.1862, 0.0725, 0.9505]]}}, "measured": ["Measured at an unlisted temperature: a = 11.031 Å, b = 11.050 Å, c = 20.808 Å and β = 97.71° (Ma et al., Inorganic Chemistry, 2003; COD 4313156). The relaxed volume is 0.5% larger. In the measured cell, the relaxed fractional coordinates put every atom within 0.10 Å of its measured place."], "notes_on_the_results": {"notes": ["Relaxed K₂CuGa₃Se₆: space group C2/c, 48 atoms in the primitive cell, 26.30 Å³ per atom, 4.34 g/cm³", "Neighbours: K1 and K2 have 7 Se at 3.35 to 3.69 Å [1 more Se at 4.23 to 4.25 Å]. Cu has 4 Se (2 at 2.41 and 2 at 2.42 Å) [CuSe₄ tetrahedron, angles 106 to 114°]. Ga1, Ga2, Ga3 and Ga4 have 4 Se at 2.40 to 2.44 Å [GaSe₄ tetrahedron, angles 103 to 117°]. Se1 and Se6 have 2 Ga at 2.43 to 2.44 Å (107° apart) and 3 K at 3.35 to 3.69 Å. Se2, Se3, Se4 and Se5 have 2 Ga at 2.40 to 2.42 Å, 1 Cu at 2.41 to 2.42 Å and 2 K at 3.35 to 3.46 Å. The shortest Ga–Ga distance is 3.81 Å, Cu–Ga 3.84 Å, K–K 3.90 Å and K–Cu 3.95 Å.", "Formation energy: −0.828 eV per atom, from bcc K (space group Im-3m), fcc Cu (space group Fm-3m), α-Ga (space group Cmce) and trigonal Se (space group P3_121).", "Magnetism: no moments survive from a start with parallel spins.", "Band gap (MS2): 1.52 eV, direct, at Γ."]}, "run_times": {"this_calculation": ["The learned potential PET-MAD, first guess at the structure, which DFT may not use (48 atoms): 14 s on 4 vCPUs (AMD EPYC).", "VASP, MS2 single point, 2 runs (48 atoms): 28 min (9 k-points, spin-polarised, light settings) and 28 min (18 k-points) on 16 vCPUs (AMD EPYC).", "The learned potential PET-OMat, finite-difference Hessian to precondition DFT's relaxation (48 atoms): 13 s on 4 vCPUs (AMD EPYC).", "VASP, MS2 relaxation (48 atoms, 9 k-points, 6 steps): 1.7 h on 32 vCPUs (AMD EPYC).", "VASP, MS2 single point with band energies (48 atoms, 9 k-points, bands at 44 k-points): 71 min on 32 vCPUs (AMD EPYC).", "Together these used 108 vCPU-hours."]}}